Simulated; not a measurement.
{"property": "core-level binding energies and their shifts (XPS)", "surface": "bare amorphous InGaZnO₄", "species": "O (oxygen atom), adsorbed whole. It is bonded to 1 In, 1 O and 1 Zn of the surface. Within the slab 1 In–O bond opened.", "structure_from": "r²SCAN+rVV10 in our DFT code relaxed it, after a search with a learned potential. It's the lowest structure found in which the adsorbate stays whole, and its reactions, which may lead lower, weren't searched for. In that functional it lies at -2.41 eV from the clean slab and the free adsorbate.", "series": ["Core levels after adsorption of single atoms on bare amorphous InGaZnO₄, changing the element", "Core levels after adsorption of OHx on bare amorphous InGaZnO₄, changing the number of H"], "slab": "The slab was cut from a glass that the learned potential PET-MAD-S 1.6 quenched from the melt, and that r²SCAN+rVV10 relaxed to zero stress. Its lower part is held, and carries three split water molecules. That potential placed the water, and annealed the slab, and r²SCAN+rVV10 then chose among several forms. Here its cell has 52 O, 12 Zn, 12 In, 12 Ga and 6 H in all, on 1.16 nm², which makes 0.86 of the added species per nm². This is one patch of 1.2 nm² of one glass, whose sites differ from each other and from other patches'.", "definition": "A binding energy is the energy that takes one electron out of that atom's core shell, with the other electrons relaxed and the nuclei held, as in the main line of an X-ray photoelectron spectrum (XPS). It counts from the clean face's vacuum level, with the substrate's own lines held where they are on the clean face, as spectra are aligned in practice. A measured spectrum counts from the sample's Fermi level, and so lies several eV lower, so it's the distances between the lines here, the substrate's included, that compare with one. A shift is this line less the other, so that a positive one is a higher binding energy. Its initial-state part is the change in the depth of the shell's Kohn–Sham level without a hole, and its final-state part is the rest, which is negative where the hole is better screened. Satellites, multiplets and vibrations are left out.", "method": "Plane-wave PAW DFT in VASP 6.6.1, in r²SCAN, HSE06 and PBEsol, all on that one structure, with a cutoff of 450 eV, real-space projectors, Gaussian smearing of 0.05 eV, the Γ point, and the Coulomb kernel cut off across the vacuum. The PAW files are O, Zn, In_d, Ga_d and H. Each energy is the difference of two self-consistent total energies, with and without the hole (ΔSCF). The hole is spherical and has no spin, and the rest of the core is frozen. The runs have no spin. The electron leaves the slab. Our own classical correction turns the thin slab, with a hole in every cell, into a thick solid with one hole. It treats the hole as a charge in a layered dielectric (after Komsa and Pasquarello, Phys. Rev. Lett. 110, 095505, 2013), whose permittivity is the slab's own answer to a field in r²SCAN. With a hole the bands' fillings are held, with few or no empty bands, so VASP's warnings of too few bands and of their order are expected. The energy is minimised until a step gains under 3 meV, or for at most 16 steps (twice, if those still gain over 30), in PBEsol from the ground state's orbitals, and then in each other functional from the last one's. That aims at the state which grows out of the ground state, though where the hole pulls an empty level down, electrons can drift into it. Charges are Bader's, from critic2, and count the hole's own. They're only a rough guide to a shift, since a hole makes its atom's basin swell, and the border between two atoms of one element moves easily. So a species' gain of Bader electrons overstates what the hole draws from the slab, most of all where its atom is bonded to the surface. A bond here is a distance within about 0.4 Å of the sum of two covalent radii.", "scale": "The calculation gives only differences, so each functional is made to match one measured line of each element, which no shift depends on: O 1s at 539.9 eV in H2O gas (as given by Ozaki et al., 2016); In 3d5/2 at 443.9 eV from the Fermi level in indium (as given by the X-Ray Data Booklet), with HSE06 made to match r²SCAN on InMe3 gas instead; Zn 2p3/2 at 1021.8 eV from the Fermi level in zinc (as given by the X-Ray Data Booklet), with HSE06 made to match r²SCAN on ZnMe2 gas instead; Ga 2p3/2 at 1116.4 eV from the Fermi level in gallium (as given by the X-Ray Data Booklet), with HSE06 made to match r²SCAN on GaMe3 gas instead. ", "known_errors": "Our lab check was on OH, water and small molecules on oxides, half of them on TiO₂. r²SCAN missed 14 measured shifts between two lines of one element in one sample by 0.30 eV on average, or 11% of their mean size (HSE06 by 0.31 eV and PBEsol by 0.29 eV), and by 1.1 at most, and had the right sign in 14 of the 14 of 0.2 eV or more. It missed 4 distances between lines of unlike elements by 0.34 eV on average, or 0.16% (HSE06 by 0.26 eV and PBEsol by 0.53 eV), and by 0.5 at most. That met our own marks. It had no case like this one, with such a species on this sort of substrate, so these values' errors may be larger. The scale of In, Zn and Ga is set in a metallic crystal, and carries over to other materials less well. On such scales r²SCAN's binding energies of gases were off from measurements by -0.1 to +0.1 eV for Sn, -1.2 to -0.3 eV for Ti, -1.1 to -0.3 eV for Cr, +0.3 to +0.4 eV for Fe and +0.2 to +0.9 eV for Co (at most 0.3%), and no other element was tested. A distance between such a line and another element's has that error too, and shifts between like compounds should be surer. On the molecules by which we chose the PAW files, r²SCAN's shifts differed on average from those of all-electron PySCF, whose whole core relaxes, by 0.03 eV for O (2%; 8 molecules; 0.05 eV in the final-state part alone), 0.04 eV for In (2%; 3 molecules; 0.08 eV in the final-state part alone), 0.14 eV for Zn (6%; 3 molecules; 0.29 eV in the final-state part alone) and 0.04 eV for Ga (2%; 4 molecules; 0.29 eV in the final-state part alone). In tests on a few insulators and semiconductors, a line moved by 0.03 eV on average and 0.16 at most with the holes twice as far apart, at the same coverage (21 holes, in PBEsol); by 0.03 eV on average and 0.10 at most with a thicker slab (9 holes, in PBEsol); by 0.01 eV on average and 0.08 at most with a finer k-mesh (15 holes, in PBEsol); by 0.03 eV on average and 0.13 at most with a cutoff of 600 eV and exact projectors (9 holes, in r²SCAN). Between our thin slabs of one compound, the distance of the substrate's own lines from each other varies by up to about 0.4 eV (0.7 in SrTiO₃). No shift of a surface species from a free molecule was checked against measurements, and such a one also has the error of the face's vacuum level. The lines are for this coverage, and include the field of the species in the other cells. In three PBEsol tests outside metals, a quarter of the coverage moved a line by 0.14 to 0.37 eV, or 14 to 27% of the species' change to the vacuum level. A line also depends on its structure: bonds 0.02 Å shorter moved one molecule's Hf 4f by 0.22 eV.", "substrate": {"about": "Its own lines are of a hole on one atom near the clean slab's middle, which is only 5 Å under its outermost atoms, moved by their initial-state shifts to the mean of that element's atoms there.", "binding_energy_eV": {"In 3d5/2": {"r²SCAN": 450.38, "HSE06": 450.5, "PBEsol": 450.19}, "Ga 2p3/2": {"r²SCAN": 1123.01, "HSE06": 1123.15, "PBEsol": 1122.76}, "Zn 2p3/2": {"r²SCAN": 1027.16, "HSE06": 1027.3, "PBEsol": 1027.0}, "O 1s": {"r²SCAN": 536.04, "HSE06": 536.05, "PBEsol": 536.09}}, "standard_deviation_of_those_atoms'_levels_in_r²SCAN_eV": {"In": 0.25, "Ga": 0.2, "Zn": 0.23, "O": 0.27}, "electronic_permittivity_in_the_slab's_middle_in_r²SCAN": 4.1, "change_of_the_vacuum_level_from_the_clean_face's_in_r²SCAN_eV": 0.01}, "lines": [{"line": "O 1s", "atom": "O1", "which_is": "O, bonded to O, In and Zn of the surface", "atoms_like_it_with_itself": 1, "bond_lengths_ang": {"surface O": [1.49], "surface In": [2.05], "surface Zn": [2.13]}, "height_over_the_clean_face's_outermost_heavy_atom_ang": -2.5, "doubt": "Its energy was slow to settle, probably as electrons drifted into a level that the hole pulls down. So every functional's value may include some or all of that transfer, and a measured line may be split, or lie higher. ", "binding_energy_eV": {"r²SCAN": 538.05, "HSE06": 538.24, "PBEsol": 538.04}, "shifts": [{"from": "the substrate's own line", "eV": {"r²SCAN": 2.02, "HSE06": 2.19, "PBEsol": 1.95}, "initial-state_part_in_r²SCAN_eV": 1.92, "final-state_part_in_r²SCAN_eV": 0.1}, {"from": "free H2O's O bonded to 2 H", "eV": {"r²SCAN": -1.85, "HSE06": -1.66, "PBEsol": -1.86}, "initial-state_part_in_r²SCAN_eV": 2.42, "final-state_part_in_r²SCAN_eV": -4.27}], "in_r²SCAN": {"bader_charge_without_and_with_the_hole_e": [-0.67, -0.42], "species'_gain_of_bader_electrons_with_the_hole": 0.75, "correction_for_the_hole's_images_already_included_eV": 2.47}}, {"line": "In 3d5/2", "atom": "In2", "which_is": "surface In bonded to 3 O, and to O of the species", "atoms_like_it_with_itself": 1, "bond_lengths_ang": {"O": [2.01, 2.06, 2.09], "species O": [2.05]}, "height_over_the_clean_face's_outermost_heavy_atom_ang": -4.2, "binding_energy_eV": {"r²SCAN": 450.51, "HSE06": 450.68, "PBEsol": 450.32}, "shifts": [{"from": "the substrate's own line", "eV": {"r²SCAN": 0.13, "HSE06": 0.18, "PBEsol": 0.13}, "initial-state_part_in_r²SCAN_eV": 0.17, "final-state_part_in_r²SCAN_eV": -0.04}], "in_r²SCAN": {"bader_charge_without_and_with_the_hole_e": [1.9, 2.31], "correction_for_the_hole's_images_already_included_eV": 2.34}}, {"line": "O 1s", "atom": "O3", "which_is": "surface O bonded to Ga and In, and to O of the species", "atoms_like_it_with_itself": 1, "bond_lengths_ang": {"Ga": [1.96], "In": [2.33], "species O": [1.49]}, "height_over_the_clean_face's_outermost_heavy_atom_ang": -2.3, "doubt": "Its energy was slow to settle, probably as electrons drifted into a level that the hole pulls down. So every functional's value may include some or all of that transfer, and a measured line may be split, or lie higher. ", "binding_energy_eV": {"r²SCAN": 538.02, "HSE06": 538.21, "PBEsol": 538.0}, "shifts": [{"from": "the substrate's own line", "eV": {"r²SCAN": 1.99, "HSE06": 2.16, "PBEsol": 1.91}, "initial-state_part_in_r²SCAN_eV": 1.84, "final-state_part_in_r²SCAN_eV": 0.15}], "in_r²SCAN": {"bader_charge_without_and_with_the_hole_e": [-0.72, -0.45], "correction_for_the_hole's_images_already_included_eV": 2.5}}, {"line": "Zn 2p3/2", "atom": "Zn4", "which_is": "surface Zn bonded to 3 O, and to O of the species", "atoms_like_it_with_itself": 1, "bond_lengths_ang": {"O": [1.87, 1.9, 2.27], "species O": [2.13]}, "height_over_the_clean_face's_outermost_heavy_atom_ang": -1.6, "binding_energy_eV": {"r²SCAN": 1027.91, "HSE06": 1028.07, "PBEsol": 1027.78}, "shifts": [{"from": "the substrate's own line", "eV": {"r²SCAN": 0.76, "HSE06": 0.78, "PBEsol": 0.78}, "initial-state_part_in_r²SCAN_eV": 0.57, "final-state_part_in_r²SCAN_eV": 0.19}], "in_r²SCAN": {"bader_charge_without_and_with_the_hole_e": [1.32, 1.89], "correction_for_the_hole's_images_already_included_eV": 2.52}}], "agreement_of_the_functionals": {"shifts_whose_sign_they_agree_on": 5, "shifts_whose_sign_they_disagree_on": 0, "their_mean_span": "0.15 eV, or 11% of the shifts' mean size"}, "clean_face's_top_atoms'_binding_energies_in_r²SCAN_eV": ["Zn bonded to 3 O, 3.0 Å deep: 1027.48", "Zn bonded to 3 O, 1.9 Å deep: 1028.13", "O bonded to Ga and In, 0.0 Å deep: 535.19", "In bonded to 4 O, 1.1 Å deep: 450.23", "O bonded to 2 Ga and Zn, 3.1 Å deep: 536.43", "O bonded to Zn and 2 Ga, 0.9 Å deep: 537.14", "O bonded to Ga, Zn and In, 2.0 Å deep: 536.06", "O bonded to Ga, Zn and In, 2.1 Å deep: 536.50", "O bonded to 3 Ga, 2.8 Å deep: 535.98", "O bonded to 3 Ga, 1.5 Å deep: 537.15", "O bonded to 2 Ga, 0.4 Å deep: 535.70"], "structure": {"about": "In Å, with z along the outward normal. The atoms with lines are numbered, and the rest of the species and the slab's nearest atoms follow.", "cell_ang": [[10.829, 0.0, 0.0], [0.318, 10.751, 0.0], [0.0, 0.0, 22.0]], "atoms": ["O1 0.00 0.00 0.00", "In2 1.09 -0.30 -1.71", "O3 -0.76 -1.26 0.22", "Zn4 -0.59 1.86 0.86", "O 1.00 2.84 0.74", "O -1.95 0.96 1.84", "Ga -1.82 -0.89 1.82", "O 0.80 -0.59 -3.69", "O 2.88 -1.23 -1.27", "O 1.89 1.61 -1.98", "O -1.61 3.70 0.00", "In 0.35 -2.82 1.55", "O -1.02 -2.09 2.84", "Zn 0.33 4.52 0.14", "In -1.61 -3.70 -1.19", "O -1.79 -0.27 -2.70", "O -3.64 -0.92 1.26", "Zn 3.00 1.39 -3.49", "O -0.17 -4.36 0.27", "O 0.10 -3.24 -2.36", "O -3.25 -2.32 -1.49", "Ga -3.77 1.00 1.33", "In -0.81 -1.91 -3.98", "O -2.93 -3.84 0.54", "Ga -2.00 3.48 -1.81", "Zn 2.47 2.67 -0.43", "Zn 4.32 -1.23 -2.57", "Ga -4.05 -2.40 0.22"]}, "run_times": ["the ground state of a slab in VASP, in PBEsol and then r²SCAN and then HSE06, with its answer to a field (94 atoms): 1,190 s on 16 vCPUs (AMD EPYC).", "a core hole of a slab in VASP, in PBEsol and then r²SCAN and then HSE06, 4 runs (94 atoms): 861 to 1,674 s each on 16 vCPUs (AMD EPYC)."]}